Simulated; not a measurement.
{"formula": "Sr2CrSbO6", "space_group": "C2/m", "property": "Raman spectrum", "method": {"name": "harmonic modes at Γ, from force constants by displacements in r²SCAN+U, and Raman tensors by perturbation theory in PBEsol, with Placzek's formula for a powder's areas at 532 nm and 300 K, off resonance", "program": "The DFT code, with our own scripts for the modes, their symmetries and their areas", "known_error": "In our tests on 11 magnets with a gap, ten of them with a U, half of 62 measured Raman lines were met within 1.2%, and nine in ten within 3.8%."}, "notes": ["Strongest means of largest area. Widths aren't calculated, and a narrow line may stand taller.", "At third order the DFT code takes a magnet only in a GGA without a U, whose gap is usually far too narrow, and the response may then be several times too large. So the lines' areas, the permittivity and any longitudinal frequency are unsettled, and nothing that rests on them counts as a value.", "Only a few kinds of bond are examined in naming a mode's motion, so it may also stretch others.", "The magnetic order has less symmetry than the atoms, and the modes are averaged over its domains, so any splitting that it causes is left out.", "Scattering by magnons is left out.", "Wavevectors q are in the reciprocal axes of the conventional cell.", "The values leave out spin–orbit coupling.", "The remaining notes are on the crystal's structure and ground state.", "In our tests on oxides, the gap in r²SCAN with a U missed measured ones by 0.5 eV on average, and was about as often too wide as too narrow.", "r²SCAN+U can choose the wrong magnetic order, or give one to a crystal that really has none."], "caution": "Some of these results are doubtful; see the notes after them.", "structure": {"cell": {"a": 9.649, "b": 5.564, "c": 5.608, "beta": 125.55}, "sites": [["Sr", "4i", 0.2503, 0, 0.7477], ["Cr", "2a", 0, 0, 0], ["Sb", "2d", 0, 0.5, 0.5], ["O", "4i", 0.2514, 0, 0.1993], ["O", "8j", 0.0275, 0.251, 0.2793]], "relaxed_in": "r²SCAN+U (U = 1 eV on Cr)", "starting_structure": "a calculated one from the Materials Project"}, "values": {"lines_allowed_by_symmetry": 12, "strongest_line_cm-1": null, "strongest_line_percent_of_area": null, "strongest_line_efficiency_1e-9_per_cm_per_sr": null, "total_efficiency_1e-9_per_cm_per_sr": null, "lines": [{"frequency_cm-1": 60, "symmetry": "Bg", "area_percent_of_strongest": null, "kinetic_energy_and_motion": "O 100%"}, {"frequency_cm-1": 70, "symmetry": "Bg", "area_percent_of_strongest": null, "kinetic_energy_and_motion": "O 95%"}, {"frequency_cm-1": 143, "symmetry": "Bg", "area_percent_of_strongest": null, "kinetic_energy_and_motion": "Sr 94%"}, {"frequency_cm-1": 145, "symmetry": "Ag", "area_percent_of_strongest": null, "kinetic_energy_and_motion": "Sr 100%"}, {"frequency_cm-1": 149, "symmetry": "Ag", "area_percent_of_strongest": null, "kinetic_energy_and_motion": "Sr 77%, O 23%"}, {"frequency_cm-1": 190, "symmetry": "Ag", "area_percent_of_strongest": null, "kinetic_energy_and_motion": "O 77%, Sr 23%"}, {"frequency_cm-1": 388, "symmetry": "Bg", "area_percent_of_strongest": null, "kinetic_energy_and_motion": "O 99%"}, {"frequency_cm-1": 396, "symmetry": "Ag", "area_percent_of_strongest": null, "kinetic_energy_and_motion": "O 100%"}, {"frequency_cm-1": 418, "symmetry": "Ag", "area_percent_of_strongest": null, "kinetic_energy_and_motion": "O 100%"}, {"frequency_cm-1": 588, "symmetry": "Bg", "area_percent_of_strongest": null, "kinetic_energy_and_motion": "O 100%; stretches Sb–O and Cr–O"}, {"frequency_cm-1": 591, "symmetry": "Ag", "area_percent_of_strongest": null, "kinetic_energy_and_motion": "O 100%; stretches Sb–O and Cr–O"}, {"frequency_cm-1": 794, "symmetry": "Ag", "area_percent_of_strongest": null, "kinetic_energy_and_motion": "O 100%; stretches Sb–O and Cr–O"}], "optical_modes_by_where_symmetry_allows_them": {"Raman": "7Ag + 5Bg", "infrared": "6Au + 9Bu"}, "mean_electronic_permittivity_in_PBEsol": null}, "ground_state": {"method": "r²SCAN+U", "program": "dft", "energy_above_hull_meV_per_atom": 0, "magnetic_order": "antiferromagnetic"}, "notes_on_the_results": {"notes": ["By the unsettled areas, the line of largest area, at 794 cm⁻¹ and of symmetry Ag, has an efficiency of 6484 × 10⁻⁹ per cm and steradian, and 92% of the area of all the lines. Together, they have 7035 × 10⁻⁹ per cm and steradian.", "In the vibration at 794 cm⁻¹, with the largest move of an atom taken as 0.1 Å, the first-order changes of length include +0.10 Å for Sb–O (1.97 to 1.98 Å long) and −0.10 Å for Cr–O (2.00 Å long).", "For the three strongest lines by the unsettled areas, the sites with at least 15% of the kinetic energy are: O2 (67%) and O1 (33%) in the Ag line at 794 cm⁻¹; O1 (54%) and O2 (41%) in the Bg line at 70 cm⁻¹; O1 (67%) and O2 (33%) in the Ag line at 591 cm⁻¹. An element's sites are numbered in the structure's order.", "With a least direct gap of only 0.76 eV in PBEsol, the Raman strengths are rough, and in our test a gap of 1.2 eV gave ZnO the wrong strongest line. They grow fast as a gap narrows, so any error in the gap shows in them, and a laser of 2.33 eV that is near the real gap, or above it, gives other strengths, by resonance.", "Its harmonic spectrum, by frozen waves, has a mode of 20i cm⁻¹ at the zone-boundary point q = (1, 0, 0), so the crystal may distort at 0 K, and all of this is for the undistorted structure."]}, "run_times": {"this_property": ["r²SCAN+U finite-difference Γ-point phonons with their ground state (20 atoms, 64 k-points, spin-polarised): 35 min on 16 vCPUs (AMD EPYC).", "PBEsol single point, 2 runs (20 atoms, 36 k-points, spin-polarised): 10 to 16 s each on 4 vCPUs (AMD EPYC).", "PBEsol single point (20 atoms, 150 k-points, spin-polarised): 14 s on 16 vCPUs (AMD EPYC).", "PBEsol DFPT Raman tensors and χ⁽²⁾ with their ground state (20 atoms, 48 k-points, 144-point k-mesh for the field's response in a reduced basis, spin-polarised): 53 min on 16 vCPUs (AMD EPYC).", "PBEsol single point with band energies, 3 runs (20 atoms, 150 k-points, spin-polarised): from 14 s (bands at 15 k-points) to 28 s (bands at 274 k-points) on 16 vCPUs (AMD EPYC), summing to 63 s.", "Together these used 24 vCPU-hours."]}}